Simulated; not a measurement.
{"material": "amorphous Al₀.₆Ge₀.₄O₁.₇ on 4H-SiC", "family": "amorphous insulators on GaN and silicon carbide", "design": {"channel": "4H-SiC", "host": "Al", "guest": "Ge", "share": 0.4, "nitrogen": 0}, "what": "one cell of amorphous Al₀.₆Ge₀.₄O₁.₇", "formula": "Al26Ge17O73", "method": "Quenched from the melt with the learned potential PET-MAD, which also gave the vibrations, and relaxed with its cell in r²SCAN (our DFT code). The gap with vibrations is from one snapshot, so its difference from the gap at rest is noisy. A gap is at Γ. It passes over one filled level for every 20 anions, and up to as many empty ones that are spread over fewer than ten atoms. The optical permittivity is from r²SCAN in VASP.", "check_against_measurements": {"summary": "Barriers for holes were compared with 18 photoemission values from three groups, mostly of simple oxides on GaN. A change of insulator within one group's values was 0.63 eV off, against 1.03 eV for predicting no change, but among the metal oxides alone it was hardly better than predicting no change. Barriers for electrons failed the same check (1.6 eV off, no better than no change), and oxynitrides, the interface's own dipole and the other properties are unchecked.", "properties": {"barrier for holes": {"bar": "missed, with an error in a change of 0.63 eV, where 0.5 was allowed and predicting no change gives 1.03", "least_change_taken_as_resolved": "0.65 eV"}}, "failed": {"barrier for electrons": "an error in a change of 1.63 eV, against a bar of 0.50 and 1.60 for predicting no change"}}, "known_limit": "Against 12 measured cases on GaN and SiC, ten of this method's conduction edges were within about 0.8 eV, as often high as low. MgO's was about 3 eV too low, and that of an oxide of Al and Ti 1.5 eV too high. So a change in the barrier for electrons between insulators was no better than predicting none.", "caveats": ["By our own rule, a cell is partly crystallised if its cations' strongest Bragg peak is over half a perfect crystal's. Glassy ones have 0.15 to 0.4 of it, and some lie between.", "The hybrid's gaps of these glasses can miss those of real films by about 2 eV either way. Silica's is 9.9 eV against a measured 8.9 (Afanas'ev and Stesmans, 2000), and MgO's barriers on GaN are 2.3 eV for holes and 0.1 for electrons, against a measured 1.2 and 2.8 (Supardan and colleagues, 2019)."], "quench_ps": 14.4, "partly_crystallised": false, "density_g_cm3": 3.07, "optical_permittivity_zz": 2.527, "gap_ev": {"r2scan": 3.943, "hse06": 5.119, "dielectric_dependent_pbe0": 7.389, "dielectric_dependent_pbe0_with_vibrations": 6.96}, "cations": {"Al": {"anions_around": 4.346, "median_bond_angstrom": 1.792}, "Ge": {"anions_around": 4.176, "median_bond_angstrom": 1.758}}, "largest_force_left_ev_angstrom": 0.032, "structure_from_learned_potential": {"lattice_angstrom": [[11.961, 0.0, 0.0], [0.0, 11.961, 0.0], [0.0, 0.0, 11.961]], "sites_fractional": [["O", 0.2323, 0.0792, 0.5978], ["O", 0.5013, 0.8832, 0.6339], ["O", 0.129, 0.8766, 0.628], ["O", 0.2267, 0.366, 0.8599], ["O", 0.6817, 0.3341, 0.1812], ["O", 0.0583, 0.5665, 0.2469], ["O", 0.4937, 0.507, 0.1601], ["Ge", 0.0671, 0.7977, 0.7323], ["O", 0.723, 0.541, 0.1106], ["O", 0.8615, 0.0154, 0.4672], ["O", 0.2586, 0.2358, 0.401], ["O", 0.1658, 0.7456, 0.8228], ["O", 0.4334, 0.4646, 0.7724], ["O", 0.0551, 0.9837, 0.7897], ["Al", 0.5231, 0.3658, 0.2185], ["O", 0.5118, 0.2369, 0.1445], ["Ge", 0.3584, 0.5279, 0.2236], ["Al", 0.1269, 0.5975, 0.1263], ["O", 0.8553, 0.3277, 0.5481], ["O", 0.6273, 0.0744, 0.8479], ["O", 0.7621, 0.9163, 0.2824], ["Ge", 0.3759, 0.4736, 0.6399], ["Ge", 0.7945, 0.4252, 0.1564], ["Al", 0.59, 0.5433, 0.052], ["Ge", 0.7768, 0.9943, 0.5818], ["O", 0.6459, 0.0753, 0.2311], ["Al", 0.5131, 0.8151, 0.7593], ["O", 0.7371, 0.1807, 0.3914], ["O", 0.4018, 0.8524, 0.8558], ["Al", 0.5287, 0.4125, 0.485], ["Al", 0.8781, 0.2403, 0.9594], ["Al", 0.945, 0.7309, 0.9569], ["O", 0.2754, 0.181, 0.1573], ["O", 0.2503, 0.8617, 0.9953], ["Ge", 0.7477, 0.0373, 0.363], ["O", 0.1087, 0.3333, 0.2381], ["Al", 0.1058, 0.5394, 0.6715], ["O", 0.3025, 0.8396, 0.2867], ["O", 0.4913, 0.6737, 0.756], ["O", 0.3901, 0.2586, 0.9524], ["Ge", 0.9732, 0.007, 0.909], ["O", 0.8026, 0.8881, 0.6695], ["Al", 0.2905, 0.7574, 0.8922], ["O", 0.4689, 0.5501, 0.5428], ["O", 0.2775, 0.062, 0.843], ["Al", 0.7988, 0.8448, 0.8101], ["O", 0.1085, 0.7968, 0.403], ["O", 0.0519, 0.3963, 0.6558], ["O", 0.1468, 0.2009, 0.7686], ["Ge", 0.9838, 0.4666, 0.9536], ["Al", 0.7401, 0.2462, 0.5207], ["Al", 0.4747, 0.3391, 0.8546], ["Al", 0.2863, 0.22, 0.8412], ["O", 0.6164, 0.3185, 0.5543], ["O", 0.8803, 0.3709, 0.046], ["O", 0.336, 0.5714, 0.359], ["O", 0.3234, 0.6092, 0.9091], ["Ge", 0.181, 0.1322, 0.4749], ["O", 0.6459, 0.8338, 0.8277], ["O", 0.4126, 0.354, 0.5603], ["Al", 0.214, 0.5048, 0.9047], ["Al", 0.3965, 0.174, 0.0745], ["O", 0.106, 0.9093, 0.1918], ["O", 0.6643, 0.9175, 0.0431], ["O", 0.2429, 0.5165, 0.6344], ["O", 0.0415, 0.4363, 0.4423], ["Al", 0.098, 0.3355, 0.7865], ["Al", 0.3456, 0.968, 0.9367], ["O", 0.5887, 0.2847, 0.7648], ["O", 0.4929, 0.7451, 0.4037], ["O", 0.9874, 0.3386, 0.8837], ["O", 0.1627, 0.0323, 0.3721], ["O", 0.5354, 0.4602, 0.9404], ["Ge", 0.1686, 0.8968, 0.3189], ["O", 0.8104, 0.2376, 0.831], ["Al", 0.6482, 0.9334, 0.1901], ["O", 0.0005, 0.8859, 0.9868], ["Ge", 0.024, 0.438, 0.2981], ["O", 0.2952, 0.722, 0.5393], ["O", 0.94, 0.7732, 0.803], ["Ge", 0.512, 0.9878, 0.5391], ["O", 0.4221, 0.0399, 0.0318], ["O", 0.117, 0.4876, 0.024], ["O", 0.5481, 0.4112, 0.3491], ["Ge", 0.3952, 0.6573, 0.4623], ["O", 0.502, 0.1184, 0.5915], ["Ge", 0.9966, 0.33, 0.5329], ["O", 0.9086, 0.585, 0.9537], ["O", 0.4379, 0.9779, 0.4144], ["Al", 0.1562, 0.7644, 0.5331], ["O", 0.5269, 0.8616, 0.2128], ["Al", 0.1211, 0.8505, 0.0651], ["O", 0.7469, 0.1562, 0.0354], ["O", 0.6563, 0.9772, 0.4886], ["O", 0.0516, 0.1985, 0.5085], ["O", 0.8006, 0.7684, 0.9493], ["O", 0.9754, 0.1316, 0.9781], ["Al", 0.6566, 0.7844, 0.9676], ["Al", 0.7117, 0.0313, 0.9582], ["Ge", 0.2416, 0.2735, 0.2604], ["Al", 0.4731, 0.5829, 0.8641], ["O", 0.0704, 0.7101, 0.0523], ["Al", 0.492, 0.25, 0.642], ["O", 0.3895, 0.2579, 0.747], ["O", 0.74, 0.1356, 0.6361], ["Ge", 0.44, 0.8607, 0.3256], ["O", 0.2725, 0.5994, 0.1356], ["O", 0.8291, 0.9809, 0.8775], ["O", 0.3501, 0.3785, 0.2333], ["Ge", 0.6923, 0.1813, 0.7765], ["Al", 0.1719, 0.0589, 0.7304], ["O", 0.8794, 0.4192, 0.274], ["O", 0.0701, 0.674, 0.6245], ["Al", 0.6559, 0.1921, 0.1476], ["O", 0.5639, 0.6701, 0.9831], ["O", 0.0927, 0.5219, 0.8178]]}, "structure_after_r2scan": {"lattice_angstrom": [[11.68, -0.077, 0.181], [-0.077, 11.663, -0.307], [0.181, -0.307, 12.338]], "sites_fractional": [["O", 0.2415, 0.0834, 0.5819], ["O", 0.5064, 0.8679, 0.6332], ["O", 0.1507, 0.8915, 0.6444], ["O", 0.2168, 0.3595, 0.8418], ["O", 0.6751, 0.3446, 0.1831], ["O", 0.0601, 0.5672, 0.2409], ["O", 0.493, 0.519, 0.174], ["Ge", 0.0711, 0.8125, 0.7442], ["O", 0.7221, 0.5528, 0.1136], ["O", 0.8799, 0.984, 0.4728], ["O", 0.2631, 0.246, 0.3945], ["O", 0.1713, 0.7494, 0.8196], ["O", 0.4292, 0.4556, 0.7933], ["O", 0.0503, 0.9722, 0.7952], ["Al", 0.5129, 0.3719, 0.2202], ["O", 0.5019, 0.2511, 0.1282], ["Ge", 0.3483, 0.5372, 0.2275], ["Al", 0.1262, 0.5994, 0.1212], ["O", 0.856, 0.334, 0.5522], ["O", 0.6226, 0.0661, 0.8355], ["O", 0.7626, 0.9227, 0.2669], ["Ge", 0.4056, 0.5157, 0.6668], ["Ge", 0.7932, 0.4344, 0.1539], ["Al", 0.5866, 0.5449, 0.0601], ["Ge", 0.787, 0.9792, 0.5861], ["O", 0.632, 0.0905, 0.2146], ["Al", 0.5109, 0.7987, 0.7523], ["O", 0.757, 0.1605, 0.3993], ["O", 0.4038, 0.8411, 0.8532], ["Al", 0.5226, 0.4073, 0.4885], ["Al", 0.8735, 0.2434, 0.9535], ["Al", 0.9411, 0.7317, 0.9582], ["O", 0.2682, 0.1724, 0.1567], ["O", 0.2475, 0.8711, 0.9957], ["Ge", 0.7717, 0.0151, 0.3771], ["O", 0.0947, 0.3228, 0.2447], ["Al", 0.1183, 0.5563, 0.6873], ["O", 0.3036, 0.8382, 0.29], ["O", 0.4824, 0.6461, 0.7495], ["O", 0.3689, 0.2613, 0.9497], ["Ge", 0.969, 0.0065, 0.9152], ["O", 0.8124, 0.8803, 0.6759], ["Al", 0.2857, 0.7554, 0.9003], ["O", 0.4815, 0.5611, 0.5374], ["O", 0.2738, 0.0504, 0.8273], ["Al", 0.799, 0.8358, 0.8115], ["O", 0.109, 0.8089, 0.4232], ["O", 0.0631, 0.4079, 0.6521], ["O", 0.1381, 0.1846, 0.7543], ["Ge", 0.9868, 0.4712, 0.9449], ["Al", 0.7453, 0.24, 0.522], ["Al", 0.4726, 0.329, 0.8586], ["Al", 0.2776, 0.2118, 0.8315], ["O", 0.6165, 0.3121, 0.5475], ["O", 0.8797, 0.3739, 0.0437], ["O", 0.3235, 0.571, 0.3643], ["O", 0.3211, 0.6092, 0.9187], ["Ge", 0.1869, 0.1404, 0.4693], ["O", 0.6423, 0.8139, 0.8228], ["O", 0.4207, 0.3741, 0.5921], ["Al", 0.2149, 0.4985, 0.8986], ["Al", 0.386, 0.1795, 0.0654], ["O", 0.0981, 0.8872, 0.2049], ["O", 0.6523, 0.9243, 0.0357], ["O", 0.2635, 0.5466, 0.6672], ["O", 0.036, 0.4501, 0.4384], ["Al", 0.0904, 0.3238, 0.7699], ["Al", 0.3451, 0.9699, 0.9226], ["O", 0.5983, 0.2886, 0.7631], ["O", 0.4997, 0.7365, 0.3878], ["O", 0.9807, 0.3402, 0.8714], ["O", 0.1598, 0.0403, 0.3638], ["O", 0.5348, 0.4521, 0.9534], ["Ge", 0.1667, 0.8945, 0.3255], ["O", 0.8176, 0.2199, 0.8249], ["Al", 0.644, 0.9488, 0.182], ["O", 0.997, 0.8908, 0.9959], ["Ge", 0.0176, 0.4426, 0.2977], ["O", 0.3075, 0.735, 0.5395], ["O", 0.9412, 0.7679, 0.8091], ["Ge", 0.5192, 0.9762, 0.5443], ["O", 0.4254, 0.0471, 0.0117], ["O", 0.1197, 0.4833, 0.0193], ["O", 0.5221, 0.3939, 0.355], ["Ge", 0.4005, 0.6563, 0.4586], ["O", 0.5174, 0.1119, 0.5988], ["Ge", 0.0004, 0.3447, 0.5301], ["O", 0.9005, 0.5849, 0.9577], ["O", 0.4473, 0.9709, 0.423], ["Al", 0.1657, 0.7755, 0.5429], ["O", 0.5299, 0.8596, 0.2098], ["Al", 0.1178, 0.8544, 0.0714], ["O", 0.7374, 0.1678, 0.021], ["O", 0.6687, 0.9552, 0.4938], ["O", 0.0553, 0.208, 0.5085], ["O", 0.7942, 0.768, 0.9494], ["O", 0.9769, 0.1389, 0.9781], ["Al", 0.6483, 0.7859, 0.9647], ["Al", 0.6984, 0.0361, 0.9503], ["Ge", 0.2342, 0.272, 0.2586], ["Al", 0.4734, 0.5746, 0.8808], ["O", 0.0711, 0.7092, 0.0457], ["Al", 0.4964, 0.2528, 0.6452], ["O", 0.398, 0.238, 0.7528], ["O", 0.7509, 0.128, 0.6316], ["Ge", 0.4452, 0.8567, 0.3242], ["O", 0.2729, 0.6137, 0.1411], ["O", 0.8242, 0.9772, 0.881], ["O", 0.3358, 0.3846, 0.2226], ["Ge", 0.6937, 0.1743, 0.7689], ["Al", 0.1759, 0.0403, 0.709], ["O", 0.8707, 0.4292, 0.2717], ["O", 0.0766, 0.6872, 0.6322], ["Al", 0.6457, 0.202, 0.1353], ["O", 0.5558, 0.6668, 0.9823], ["O", 0.0895, 0.5338, 0.8269]]}, "run_times": ["r²SCAN and HSE06 on the channel's crystal in our DFT code (8 atoms): 8 s on 16 vCPUs (Intel Xeon).", "melt, quench and vibrations of the glass with PET-MAD, 6 runs (116 atoms): 2,377 to 3,209 s each on 4 vCPUs (AMD EPYC).", "r²SCAN relaxation of the glass in our DFT code, 6 runs (116 atoms): 170 to 387 s each on 16 vCPUs (AMD EPYC, Intel Xeon).", "levels of the glass in our DFT code, once with HSE06 and twice with dielectric-dependent PBE0, 6 runs (116 atoms): 204 to 743 s each on 16 vCPUs (AMD EPYC, Intel Xeon).", "melt and quench of the insulator on the channel with PET-MAD, 10 runs (288 atoms): 1,035 to 1,558 s each on 16 vCPUs (AMD EPYC).", "r²SCAN relaxation of the stack in our DFT code, 10 runs (384 atoms): 183 to 391 s each on 16 vCPUs (AMD EPYC, Intel Xeon)."]}